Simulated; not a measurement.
{"material": "amorphous SiO₂/largely crystalline HfO₂ with an oxide layer of 75% Sn and 25% Ca", "family": "dipole layers between amorphous silica and largely crystalline hafnia", "design": {"dopant": "Ca", "codopant": "Sn", "share": 75}, "added_cations_1e14_per_cm2": {"Ca": 1.81, "Sn": 5.44}, "method": "Learned potentials made this structure. NEP89 quenched the two films, and PET-MAD relaxed them, and then, with every mass set to 25 u, melted the middle of the stack at 5000 K, held it at 3200 K for 4.5 ps, cooled it to 1400 K in 9 ps and then to 100 K, and relaxed it. r²SCAN at 500 eV (PAW, Γ point, dipole correction) then relaxed it for up to 12 steps, towards 0.12 eV/Å. Atoms tagged 0 stayed where the potentials put them, and those tagged 2 moved as one body. The undoped stacks' and crystalline oxides' values were calculated beforehand in the DFT code, with the same PAW files. A threshold shift is the vacuum step of a blank, which is the same stack with a layer of HfO₂, less this stack's.", "check_against_measurements": "This method missed its check: for six elements, differences between mean shifts were 0.32 V off, where 0.25 was allowed and predicting no change gives 0.44. That supports a large change's direction, and not its size. The other quantities are unchecked. No measured shift was compared for Ca. No measured shift was compared for Sn.", "limits": "There is no silicon channel, gate metal or fixed charge, and the layer was put at the interface by hand. The potentials have no explicit long-range electrostatics. PET-MAD's energies favour large dipoles more than r²SCAN's do, so it probably exaggerates differences between layers. The slab's free faces can set its gap. The melt's height is fixed by an assumed volume for each oxide, which the added thickness mostly repeats.", "note": "This is one small glass. Its step scatters from glass to glass by 0.6 to 1.2 V, depending on the layer, so only the mean of many is a prediction. A state's shares are as the DFT code divides it among the atoms, and another division would give other shares.", "zero_of_the_shifts": "The blank only adds HfO₂ to HfO₂, which should shift nothing, yet its vacuum step lies 0.26 ± 0.05 V from that of the stack with no layer, for an unknown cause. So the zero of these shifts is unsure by about that much, and those from the blank were mostly more negative than the measured ones. This layer's mean shift is negative from the blank and positive from the stack with no layer, so the calculation doesn't show which way it moves a threshold.", "threshold_shift_of_all_cells_V": {"mean": -0.205, "standard_error": 0.081, "cells": 120, "mean_from_the_stack_with_no_layer": 0.043}, "r2SCAN": {"vacuum_step_hafnia_less_silica_eV": -1.64, "slab_gap_eV": 3.06, "highest_filled_state_shares": {"O": 0.95, "Si": 0.04, "Hf": 0.0, "Ca": 0.01, "Sn": 0.0}, "lowest_empty_state_shares": {"O": 0.58, "Si": 0.02, "Hf": 0.08, "Ca": 0.01, "Sn": 0.31}, "threshold_shift_V": 0.893, "largest_force_left_eV_per_angstrom": 0.083, "dopants": {"Ca": {"effective_coordination_number": 5.01, "oxygen_bond_angstrom": 2.37, "share_of_its_oxygens_on_Si": 0.33, "share_of_its_oxygens_on_Hf": 0.58}, "Sn": {"effective_coordination_number": 4.75, "oxygen_bond_angstrom": 2.021, "share_of_its_oxygens_on_Si": 0.24, "share_of_its_oxygens_on_Hf": 0.68}}, "Si_O_Si_bridges": 44, "oxygens_on_one_Si": 8, "O_O_bonds": 0}, "structure_from_the_learned_potentials": {"cell_angstrom": [10.5, 10.5, 29.0], "elements": "O Si Si O Si Si O O O O O O O O Si Si O Si O O Si O Si O O O O O O O O O Si Si Si Si O Si O O O O O O O O O Si Si Si O O Si O Si Si Si O O Si O Si O O O O O O O O Si O O O O Hf O Hf Hf O O Hf O O Hf O O O O O O O O O Hf O O O O Hf Hf O Hf Hf Hf O O Hf O Hf O O Hf Hf Hf O Hf O Hf Hf O Hf O O O O O O O O O O O O Hf O O Hf O O Hf Hf O O Ca O Sn O O O O Sn O Sn O O Sn O Sn O O O Ca O O Sn", "tags": "0011110101001001111010101000011110000011100111111000010001011110000010012121122121112112222211121212122112222122222112121111111221211112222112121111111111111111111111", "positions_angstrom": [[3.792, 8.636, 7.595], [7.759, 6.128, 5.862], [9.977, 0.974, 9.345], [5.28, 9.672, 12.002], [10.332, 8.646, 8.723], [0.19, 6.492, 10.785], [2.529, 9.743, 5.666], [3.954, 5.09, 9.771], [0.84, 8.974, 7.469], [9.384, 7.506, 8.229], [9.82, 1.981, 7.998], [0.315, 0.647, 5.978], [0.5, 7.961, 10.056], [5.934, 2.507, 5.572], [5.158, 8.145, 8.336], [6.706, 9.835, 11.218], [7.667, 2.954, 12.165], [3.115, 1.582, 8.885], [4.204, 3.618, 20.148], [5.305, 6.587, 7.954], [2.076, 0.165, 11.13], [7.894, 6.068, 7.473], [3.727, 3.6, 12.872], [7.062, 10.428, 5.526], [6.314, 2.64, 9.887], [6.581, 5.103, 5.414], [7.075, 1.338, 7.724], [5.059, 8.904, 5.289], [7.426, 7.683, 5.453], [4.866, 8.234, 9.913], [2.717, 9.139, 11.36], [6.409, 0.039, 9.817], [6.468, 3.508, 11.215], [0.003, 4.905, 6.001], [1.467, 10.311, 6.751], [2.9, 5.617, 5.795], [6.392, 8.9, 7.594], [5.436, 4.038, 5.879], [1.37, 5.446, 10.263], [4.611, 7.177, 12.163], [9.24, 1.688, 10.606], [0.161, 3.307, 5.848], [8.515, 2.015, 5.675], [6.901, 6.482, 13.444], [9.402, 1.438, 13.467], [0.875, 0.46, 10.069], [2.495, 3.084, 9.155], [8.571, 1.593, 12.087], [6.088, 1.353, 8.961], [7.073, 1.446, 6.105], [10.377, 5.223, 7.6], [4.625, 1.343, 8.303], [3.629, 8.592, 5.959], [9.334, 5.728, 10.053], [6.535, 8.962, 5.955], [9.963, 1.967, 6.378], [4.356, 5.309, 8.219], [2.635, 3.767, 11.715], [9.2, 5.596, 5.28], [2.543, 4.355, 10.206], [3.296, 0.923, 10.368], [4.226, 8.585, 11.393], [9.421, 10.004, 8.944], [1.372, 5.433, 5.327], [4.016, 4.548, 5.208], [2.956, 5.472, 7.421], [5.168, 4.098, 7.495], [2.117, 0.875, 7.825], [1.619, 0.739, 12.539], [3.246, 7.139, 5.387], [9.157, 5.873, 8.453], [7.633, 0.265, 12.123], [4.261, 7.462, 23.792], [0.855, 7.372, 16.318], [0.763, 10.276, 23.747], [5.92, 10.277, 19.481], [2.357, 8.727, 17.975], [0.763, 3.656, 22.257], [4.263, 8.908, 22.27], [6.67, 5.021, 10.67], [6.015, 5.071, 21.775], [2.465, 4.717, 19.603], [3.77, 5.802, 18.612], [6.486, 0.746, 14.973], [4.262, 3.655, 22.259], [6.395, 4.65, 17.971], [1.588, 0.966, 18.573], [6.015, 10.321, 21.785], [0.762, 5.022, 23.732], [7.76, 10.276, 23.746], [7.765, 5.023, 23.732], [2.513, 5.07, 21.776], [5.993, 5.183, 15.59], [7.7, 9.391, 20.101], [2.609, 9.996, 19.555], [7.76, 2.218, 23.788], [7.908, 4.019, 20.195], [7.76, 7.463, 23.791], [9.058, 6.814, 18.619], [6.012, 6.318, 23.362], [2.602, 8.34, 15.978], [4.26, 2.216, 23.79], [0.763, 8.91, 22.272], [9.46, 10.234, 19.671], [6.128, 3.471, 19.56], [2.513, 2.541, 21.975], [9.513, 7.795, 21.98], [7.762, 8.909, 22.271], [9.511, 10.322, 21.79], [4.483, 5.007, 16.988], [6.012, 7.795, 21.979], [2.512, 10.322, 21.788], [9.512, 6.316, 23.362], [9.511, 1.074, 23.371], [2.512, 6.318, 23.362], [0.709, 9.117, 20.058], [9.572, 5.124, 19.612], [0.762, 2.218, 23.787], [0.453, 7.716, 18.246], [6.012, 1.07, 23.369], [4.21, 8.572, 14.565], [8.049, 8.208, 16.844], [0.97, 6.167, 19.399], [0.606, 3.756, 20.087], [8.622, 6.492, 15.964], [2.172, 3.515, 17.992], [6.536, 1.628, 19.242], [9.511, 2.543, 21.976], [4.266, 10.274, 23.744], [1.485, 9.447, 14.727], [4.263, 5.022, 23.732], [9.435, 4.144, 17.792], [9.571, 9.217, 17.928], [9.538, 1.59, 19.343], [5.097, 6.651, 14.364], [9.513, 5.07, 21.775], [6.01, 2.542, 21.976], [7.761, 3.657, 22.258], [2.513, 7.796, 21.98], [3.615, 6.504, 15.921], [0.162, 2.407, 17.956], [2.512, 1.073, 23.37], [4.116, 0.659, 18.72], [0.762, 7.462, 23.791], [5.73, 2.923, 14.675], [7.421, 8.381, 10.991], [2.215, 0.805, 14.409], [10.462, 6.708, 12.331], [1.664, 1.915, 15.947], [4.529, 3.016, 16.677], [4.062, 4.886, 13.78], [6.603, 6.717, 11.576], [9.658, 1.392, 16.671], [7.884, 4.714, 16.48], [6.279, 7.856, 15.8], [3.651, 0.091, 16.025], [5.504, 9.712, 15.723], [6.468, 9.6, 17.609], [8.492, 1.017, 15.207], [5.197, 3.292, 12.187], [3.539, 2.286, 13.826], [4.333, 9.111, 20.161], [10.122, 7.777, 14.242], [8.63, 9.406, 15.369], [7.83, 3.053, 15.418], [3.134, 1.764, 17.331]]}, "structure_after_r2SCAN": {"cell_angstrom": [10.5, 10.5, 29.0], "elements": "O Si Si O Si Si O O O O O O O O Si Si O Si O O Si O Si O O O O O O O O O Si Si Si Si O Si O O O O O O O O O Si Si Si O O Si O Si Si Si O O Si O Si O O O O O O O O Si O O O O Hf O Hf Hf O O Hf O O Hf O O O O O O O O O Hf O O O O Hf Hf O Hf Hf Hf O O Hf O Hf O O Hf Hf Hf O Hf O Hf Hf O Hf O O O O O O O O O O O O Hf O O Hf O O Hf Hf O O Ca O Sn O O O O Sn O Sn O O Sn O Sn O O O Ca O O Sn", "tags": "0011110101001001111010101000011110000011100111111000010001011110000010012121122121112112222211121212122112222122222112121111111221211112222112121111111111111111111111", "positions_angstrom": [[3.792, 8.636, 7.595], [7.759, 6.128, 5.862], [10.014, 0.984, 9.348], [5.324, 9.727, 12.005], [10.349, 8.639, 8.73], [0.205, 6.461, 10.764], [2.529, 9.743, 5.666], [3.958, 5.083, 9.769], [0.84, 8.974, 7.469], [9.384, 7.508, 8.243], [9.82, 1.981, 7.998], [0.315, 0.647, 5.978], [0.528, 7.931, 10.047], [5.934, 2.507, 5.572], [5.158, 8.145, 8.336], [6.747, 9.898, 11.22], [7.721, 3.038, 12.125], [3.12, 1.581, 8.88], [4.384, 3.713, 20.029], [5.305, 6.587, 7.954], [2.118, 0.201, 11.16], [7.894, 6.068, 7.473], [3.78, 3.65, 12.849], [7.062, 10.428, 5.526], [6.336, 2.689, 9.856], [6.581, 5.103, 5.414], [7.075, 1.338, 7.724], [5.059, 8.904, 5.289], [7.426, 7.683, 5.453], [4.889, 8.287, 9.911], [2.759, 9.174, 11.401], [6.426, 0.081, 9.818], [6.496, 3.558, 11.183], [0.003, 4.905, 6.001], [1.467, 10.311, 6.751], [2.9, 5.617, 5.795], [6.392, 8.9, 7.594], [5.436, 4.038, 5.879], [1.369, 5.412, 10.245], [4.691, 7.227, 12.155], [9.277, 1.75, 10.571], [0.161, 3.307, 5.848], [8.515, 2.015, 5.675], [7.002, 6.533, 13.429], [9.476, 1.508, 13.406], [0.9, 0.477, 10.112], [2.497, 3.076, 9.148], [8.619, 1.673, 12.05], [6.09, 1.384, 8.958], [7.073, 1.446, 6.105], [10.377, 5.223, 7.6], [4.625, 1.343, 8.303], [3.629, 8.592, 5.959], [9.332, 5.718, 10.051], [6.535, 8.962, 5.955], [9.963, 1.967, 6.378], [4.356, 5.309, 8.219], [2.665, 3.755, 11.706], [9.2, 5.596, 5.28], [2.554, 4.339, 10.2], [3.326, 0.933, 10.363], [4.276, 8.631, 11.401], [9.46, 10.006, 8.974], [1.372, 5.433, 5.327], [4.016, 4.548, 5.208], [2.956, 5.472, 7.421], [5.168, 4.098, 7.495], [2.117, 0.875, 7.825], [1.714, 0.821, 12.567], [3.246, 7.139, 5.387], [9.157, 5.873, 8.453], [7.67, 0.353, 12.104], [4.436, 7.547, 23.666], [0.954, 7.42, 16.262], [0.938, 10.361, 23.621], [6.087, 10.345, 19.398], [2.476, 8.858, 17.87], [0.938, 3.741, 22.131], [4.438, 8.993, 22.144], [6.66, 5.08, 10.654], [6.19, 5.156, 21.649], [2.682, 4.918, 19.514], [4.019, 6.035, 18.615], [6.601, 0.742, 14.889], [4.437, 3.74, 22.133], [6.558, 4.778, 17.92], [1.866, 1.226, 18.528], [6.19, 10.406, 21.659], [0.937, 5.106, 23.606], [7.935, 10.36, 23.62], [7.94, 5.108, 23.606], [2.688, 5.155, 21.65], [6.034, 5.167, 15.522], [7.859, 9.43, 19.995], [2.782, 10.122, 19.454], [7.935, 2.303, 23.662], [8.096, 4.072, 20.067], [7.935, 7.547, 23.664], [9.213, 6.859, 18.488], [6.186, 6.403, 23.236], [2.684, 8.397, 15.914], [4.435, 2.301, 23.664], [0.938, 8.994, 22.146], [9.592, 10.327, 19.561], [6.31, 3.522, 19.442], [2.688, 2.626, 21.848], [9.688, 7.88, 21.854], [7.937, 8.994, 22.145], [9.686, 10.406, 21.664], [4.491, 5.05, 17.0], [6.186, 7.88, 21.853], [2.687, 10.407, 21.661], [9.687, 6.401, 23.236], [9.686, 1.159, 23.245], [2.687, 6.402, 23.236], [0.864, 9.252, 19.93], [9.76, 5.149, 19.464], [0.937, 2.303, 23.66], [0.58, 7.824, 18.181], [6.187, 1.155, 23.243], [4.305, 8.619, 14.534], [8.135, 8.22, 16.826], [1.12, 6.291, 19.334], [0.844, 3.844, 19.894], [8.686, 6.509, 15.872], [2.689, 3.888, 17.749], [6.764, 1.672, 19.187], [9.686, 2.628, 21.85], [4.441, 10.359, 23.618], [1.57, 9.573, 14.756], [4.438, 5.106, 23.606], [9.621, 4.187, 17.625], [9.678, 9.284, 17.847], [9.74, 1.654, 19.119], [5.172, 6.662, 14.348], [9.688, 5.155, 21.648], [6.185, 2.627, 21.85], [7.936, 3.742, 22.131], [2.688, 7.881, 21.854], [3.676, 6.526, 15.878], [0.336, 2.452, 17.71], [2.687, 1.157, 23.244], [4.321, 0.737, 18.656], [0.937, 7.547, 23.665], [5.85, 2.935, 14.614], [7.473, 8.447, 11.011], [2.308, 0.901, 14.439], [10.483, 6.658, 12.312], [1.825, 2.069, 15.98], [4.907, 3.01, 16.703], [4.104, 4.97, 13.695], [6.67, 6.77, 11.569], [9.878, 1.344, 16.484], [7.947, 4.739, 16.388], [6.338, 7.862, 15.819], [3.807, 0.222, 15.956], [5.61, 9.739, 15.674], [6.608, 9.673, 17.526], [8.587, 1.003, 15.125], [5.238, 3.305, 12.16], [3.615, 2.37, 13.851], [4.472, 9.19, 20.048], [10.079, 7.637, 14.235], [8.7, 9.388, 15.313], [7.946, 3.049, 15.389], [3.401, 1.903, 17.278]]}, "run_times": ["melt and quench of 2 cells with the learned potential PET-MAD, 64 runs (166 atoms): 2,030 to 5,473 s each on 4 vCPUs (AMD EPYC, Intel Xeon).", "r²SCAN relaxation, 126 runs (166 atoms): 122 to 878 s each on 16 vCPUs (AMD EPYC, Intel Xeon).", "HSE06 single point, 4 runs (166 atoms): 543 to 712 s each on 16 vCPUs (AMD EPYC, Intel Xeon)."]}